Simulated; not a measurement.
{"formula": "KFe2O4(O2)", "space_group": "P-1", "property": "refractive index and optical absorption", "method": {"name": "r²SCAN+U by independent particles, moved to HSE06's gap, without excitons, local fields, phonons or spin–orbit coupling", "program": "dft", "known_error": "We have no test on magnets, and in our tests on 54 other crystals with direct gaps over 1.2 eV, it missed the refractive index measured below the gap by 3% on average."}, "notes": ["Local fields, which are strong in an O–O pair, would lower the index most along its bond, and can halve the birefringence.", "The onsets share the error of HSE06's gap. In our tests on 44 magnetic insulators of 3d metals, HSE06 missed the measured gap, mostly an edge of absorption, by 0.7 eV on average, and was usually too wide.", "The remaining notes are on the crystal's structure and ground state.", "In our tests on oxides, the gap in r²SCAN with a U missed measured ones by 0.5 eV on average, and was about as often too wide as too narrow.", "r²SCAN+U can choose the wrong magnetic order, or give one to a crystal that really has none."], "caution": "Some of these results are doubtful; see the notes after them.", "structure": {"cell": {"a": 5.939, "b": 6.006, "c": 7.163, "alpha": 69.78, "beta": 75.21, "gamma": 71.77}, "sites": [["K", "2i", 0.2021, 0.1661, 0.3886], ["Fe", "2i", 0.2291, 0.9042, 0.908], ["Fe", "2i", 0.4135, 0.4476, 0.7032], ["O", "2i", 0.0075, 0.4577, 0.9317], ["O", "2i", 0.0741, 0.9502, 0.1524], ["O", "2i", 0.2867, 0.5238, 0.4852], ["O", "2i", 0.3104, 0.7752, 0.7005], ["O", "2i", 0.4157, 0.1312, 0.7984], ["O", "2i", 0.4928, 0.6074, 0.0275]], "relaxed_in": "r²SCAN+U (U = 2.5 eV on Fe)", "starting_structure": "a guess, made by putting other elements into another crystal's structure, and relaxing or resizing it with learned potentials"}, "values": {"refractive_index_at_long_wavelengths": 2.53, "electronic_permittivity": 6.41, "refractive_index_at_589_nm": 3.75, "refractive_index_at_589_nm_by_polarisation": {"at 15° from a": 3.2, "at 46° from c": 3.45, "at 44° from b": 4.5}, "birefringence_at_long_wavelengths": 0.541, "birefringence_at_589_nm": 1.298, "abbe_number": null, "onset_of_direct_absorption_at_1_per_μm_eV": 1.96, "onset_above_band_gap_eV": 0.06, "onset_of_direct_absorption_at_10_per_μm_eV": 2.05, "direct_absorption_at_589_nm_per_μm": 20, "efficiency_of_an_ideal_solar_cell_0.5_μm_thick_by_direct_absorption_percent": 22.6}, "ground_state": {"method": "r²SCAN+U", "program": "dft", "energy_above_hull_meV_per_atom": 171, "magnetic_order": "antiferromagnetic", "kind_of_order_is_decided_in_this_method": false}, "notes_on_the_results": {"notes": ["Every transition is moved up by 1.01 eV, which makes the least direct gap 1.96 eV, as in HSE06. The band gap in HSE06 is 1.90 eV, and without phonons nothing is absorbed between the two.", "The transition across r²SCAN+U's least direct gap is weak: its Kane energy 2|p|²/m is 0.04 eV, as a mean over polarisations. No transition at that point up to 3.0 eV higher has a mean Kane energy of 1 eV. But absorption is strong just above that gap, so the transition across the least direct gap doesn't describe the edge.", "The polarisations' onsets lie close together: their spread, from where one reaches 1 per μm to where all do, is 0.04 eV.", "Up to 9 eV, the mean ε₂, smoothed by 0.1 eV, has peaks of 8.9 at 2.3 eV, 6.0 at 3.9 eV, 6.2 at 4.7 eV and 3.0 at 6.8 eV.", "Light of 589 nm lies above the direct gap, so the index there is the real part of a complex one, which we haven't tested and which can change fast with the wavelength. The mean index doesn't rise from 656 nm to 486, where it is 3.25 and 2.48, so it has no Abbe number.", "Sunlight (AM1.5G) offers 17.0 mA/cm² above the band gap of 1.90 eV, of which a film 500 nm thick on a mirror, with no reflection at its front, absorbs 15.4 by direct transitions. With only the radiative loss of a perfect absorber with that gap, a film's efficiency would be 22.6%. That is as uncertain as the absorption near the edge.", "The shift exceeds the gap that it corrects, so the strength of the absorption near the edge is uncertain. Where that absorption is strong, the index is uncertain too, even at long wavelengths. In a magnet one shift for all transitions is crude, and those within an ion's own shell, which colour many such crystals, are missing.", "The remaining notes are on the crystal's structure and ground state.", "Started from a learned potential's guess instead, DFT relaxes the crystal into another form, with space group P-1 and 15.67 Å³ per atom, which is 9 meV per atom lower, and which the energy above the hull doesn't count.", "The crystal holds O₂ or O₃ units that are hardly reduced. They gain from oxygen's fitted energy without having reacted, so it looks more stable than it is."]}, "run_times": {"this_property": ["HSE06 single point with band energies (36 atoms, 20 k-points, bands at 11 k-points, spin-polarised): 2.5 min on 16 vCPUs (Intel Xeon).", "r²SCAN+U single point with independent-particle optics (36 atoms, 120 k-points, 60-point k-mesh for the optics, 294 bands, k·p interpolation between the k-points, spin-polarised): 4.7 min on 16 vCPUs (Intel Xeon).", "r²SCAN+U single point with independent-particle optics (36 atoms, 120 k-points, 1 k-point for the optics, 85 empty bands, spin-polarised): 5.2 min on 16 vCPUs (Intel Xeon).", "Together these used 3.3 vCPU-hours."]}}